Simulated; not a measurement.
{"formula": "Sr2YbTaO6", "space_group": "P2_1/c", "property": "surface energy and band edges", "of": {"face": "(1 0 -1)", "termination": "O, with O at 0.16 Å and O at 0.88 Å beneath it as cut"}, "method": {"name": "r²SCAN on a slab", "program": "dft", "known_error": "Magnets with a gap are untested, and on ten faces of other crystals ionisation energies were on average 0.8 eV too low in r²SCAN and 0.4 eV off in HSE06, and up to 1.7 and 1.1 too low."}, "notes": ["The slab was started in the crystal's magnetic order, and no other was tried at the face.", "Its f electrons can settle in other orbitals than the crystal's, which isn't checked directly. In our tests that moved a metal's surface energy by about 0.1 J/m², and made an oxide's far too high.", "The band edges are the crystal's own, and leave out the face's states in the gap.", "The moments are sizes, for each element's outermost atoms, however deep those lie. Each is within a sphere whose radius is about 0.4 of its atom's shortest bond, so a change in that bond at the face changes the value by that alone.", "The cut breaks 12.6 Sr–O (2.52 to 2.79 Å), 4.2 Ta–O (1.99 Å) and 4.2 Yb–O (2.21 Å) bonds per nm², besides 4.2 Sr–O (3.31 Å) contacts, for the two new faces together.", "The slab's atoms weren't shaken in DFT, so any distortion that orders the orbitals at the face may have been missed. In our tests with a U on six faces whose ions have a choice of orbitals, shaking lowered two surface energies, by 12 and 23%.", "The slab is bare and stoichiometric. A learned potential (PET-OMat) chose its cut and starting positions, from which r²SCAN relaxed it, with its middle held. A reconstruction may have been missed.", "The remaining notes are on the crystal's structure and ground state.", "r²SCAN binds trivalent Yb too weakly, by about 0.6 eV for each Yb atom beyond its usual error, and divalent YbCl₂ by 0.4, in our tests against measurement. It also puts Yb's filled 4f levels too high, which narrows the gap of a compound of divalent Yb or closes it.", "Beside the open 4f shell of trivalent Ce, Eu or Yb, the gap in r²SCAN usually opens at the 4f levels, and was 4 to 8 times too narrow in our tests on five oxides.", "With spin–orbit coupling a gap in r²SCAN is usually too narrow, so it needn't be nearer the real one than the gap without.", "r²SCAN can choose the wrong magnetic order, or give one to a crystal that really has none."], "caution": "The crystal's structure or ground state is in some doubt; see the notes after the results.", "structure": {"cell": {"a": 5.789, "b": 5.831, "c": 10.049, "beta": 125.38}, "sites": [["Sr", "4e", 0.2427, 0.0326, 0.7499], ["Yb", "2a", 0, 0, 0], ["Ta", "2d", 0.5, 0, 0.5], ["O", "4e", 0.1897, 0.2025, 0.4618], ["O", "4e", 0.258, 0.7266, 0.4575], ["O", "4e", 0.3393, 0.0215, 0.2633]], "relaxed_in": "r²SCAN", "starting_structure": "a calculated one from the Materials Project", "slab": {"atoms": 80, "thickness_A": 23.2, "surface_cell": {"a": 5.83, "b": 8.19, "gamma": 90.0}}}, "values": {"surface_energy_J_per_m2": 1.29, "ionisation_energy_eV": 5.61, "electron_affinity_eV": 4.59, "gap_at_face_eV": 0.82, "filled_surface_states_above_valence_top_eV": 0.2, "tensile_surface_stress_averaged_over_directions_N_per_m": 1.3, "outer_atoms_move_out_from_slab_middle_A": {"O": -0.36}, "moment_within_spheres_of_topmost_atoms_μB": {"Yb": 0.86}, "their_moment_within_spheres_in_the_crystal_μB": {"Yb": 0.94}}, "ground_state": {"method": "r²SCAN", "program": "dft", "energy_above_hull_meV_per_atom": 0, "magnetic_order": "antiferromagnetic", "kind_of_order_is_decided_in_this_method": false}, "notes_on_the_results": {"notes": ["A calculation of the band edges in HSE06 failed.", "The values leave out spin–orbit coupling, which takes the crystal's gap from 1.01 to 0.82 eV, and can move both band edges.", "The remaining notes are on the crystal's structure and ground state.", "Learned potentials relaxed some other structures of this formula and put them higher, and DFT didn't calculate them, so one may still be lower.", "The magnetic order is undecided, since the states that were compared may fill their orbitals differently.", "The ground state's band edges weren't searched for again with spin–orbit coupling, so its gap with that may be too wide."]}, "run_times": {"this_property": ["The learned potential PET-OMat, first guess at the structure, which DFT may not use (40 atoms): 13 s on 4 vCPUs (AMD EPYC).", "The learned potential PET-OMat, screening and relaxations of candidate slabs, 4 runs: from 1.7 min (at most 96 atoms, 1 face) to 12 min (at most 200 atoms, 9 faces) on 16 vCPUs (AMD EPYC), summing to 21 min.", "r²SCAN single point, 14 runs (spin-polarised): from 42 s (40 atoms, 6 k-points, cell with vacuum) to 9.2 min (120 atoms, 15 k-points, cell with vacuum) on 16 vCPUs, summing to 50 min.", "r²SCAN relaxation in a fixed cell, 6 runs (spin-polarised, cell with vacuum): from 87 s (40 atoms, 6 k-points, 8 steps) to 8.3 min (120 atoms, 6 k-points, 7 steps) on 16 vCPUs (AMD EPYC), summing to 30 min.", "r²SCAN single point with band energies, 4 runs (spin-polarised): from 38 s (40 atoms, 18 k-points, bands at 1 k-point) to 16 min (120 atoms, 15 k-points, bands at 22 k-points, cell with vacuum) on 16 vCPUs (AMD EPYC), summing to 40 min.", "HSE06 single point with band energies (40 atoms, 18 k-points, bands at 6 k-points, spin-polarised): 35 min on 32 vCPUs (Intel Xeon).", "HSE06 single point, with its SCF unconverged, 4 runs (80 atoms, spin-polarised, cell with vacuum): from 19 min (6 k-points) to 39 min (4 k-points) on 32 vCPUs (AMD EPYC), summing to 1.9 h.", "HSE06 single point, with its SCF unconverged, 2 runs (40 atoms, 6 k-points, spin-polarised, cell with vacuum): 5.8 to 10 min each on 16 vCPUs (AMD EPYC).", "Together these used 123 vCPU-hours.", "These runs were for 3 cuts of its faces together."]}}